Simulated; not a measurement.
{"formula": "Ca4Bi6O13", "space_group": "Amm2", "property": "spin–orbit splittings at the band edges", "method": {"name": "r²SCAN with spin–orbit coupling", "program": "dft", "known_error": "In our tests on 11 semiconductors with no atom heavier than tellurium, r²SCAN's split-off energies were typically 5% under the measured ones (in Carrier and Wei, arXiv:cond-mat/0403409), while its gaps are usually too narrow, and its spin splittings have had only one test against measurement (Sakano et al., arXiv:1205.3005)."}, "notes": ["The bands, and so the gap, were made self-consistent with spin–orbit coupling, with no atom moved.", "Coordinates of k are in the reciprocal axes of the conventional cell.", "The remaining notes are on the crystal's structure and ground state.", "With spin–orbit coupling a gap in r²SCAN is usually too narrow, so it needn't be nearer the real one than the gap without."], "values": {"r²SCAN_gap_without_the_coupling_eV": 2.27, "r²SCAN_gap_with_the_coupling_eV": 2.15, "valence_top_at": "Γ", "conduction_bottom_at": "near k = (0, 0.33, 0)", "valence_spin_splitting_meV": 0, "valence_spin_splitting_coefficient_α_eV_Å": 0.09, "conduction_spin_splitting_meV": 22, "conduction_spin_splitting_coefficient_α_eV_Å": 0.86}, "measured": ["Measured: band gap 2.82 eV (powder, diffuse reflectance)."], "structure": {"cell": {"a": 7.229, "b": 17.473, "c": 5.935}, "sites": [["Ca", "8f", 0.2469, 0.2147, 0], ["Bi", "4c", 0.2723, 0, 0.0707], ["Bi", "4d", 0, 0.1118, 0.5495], ["Bi", "4e", 0.5, 0.1136, 0.558], ["O", "2a", 0, 0, 0.168], ["O", "4d", 0, 0.217, 0.7156], ["O", "4e", 0.5, 0.2203, 0.706], ["O", "8f", 0.2432, 0.1536, 0.3559], ["O", "8f", 0.267, 0.0895, 0.8401]], "relaxed_in": "r²SCAN", "starting_structure": "a calculated one from the Materials Project"}, "ground_state": {"method": "r²SCAN", "program": "dft", "energy_above_hull_meV_per_atom": 4, "magnetic_order": "none"}, "notes_on_the_results": {"notes": ["Without the coupling, neither edge is a threefold level that lies clear of the other bands, so no split-off energy is given.", "Spins at the valence edge: the band's two branches lie within 1 meV of each other. Near Γ they part by 2αk, with a linear coefficient α of 0.09 eV Å along [0 1 0] and next to nothing across it. The spins keep mostly to one axis, along [1 0 0]. Their component along it makes up 93% of their squared length, with each direction of k weighted by its splitting squared. Rashba's pattern makes up 76% of the spins' squared length, with the same weights.", "Spins at the conduction edge: the band's two branches lie 22 meV apart. The edge lies 0.120 Å⁻¹ from Γ, where time reversal makes them meet, and 7.6 meV lower than the band there. Near Γ they part by 2αk, with a linear coefficient α of 0.86 eV Å along [1 0 0], 0.11 along [0 1 0], and next to nothing at right angles to both. The edge's offset is partly in a direction with less splitting, and parts the levels only as 0.016 Å⁻¹ would at the largest α. The spins keep mostly to one axis, along [0 1 0]. Their component along it makes up 99% of their squared length, with each direction of k weighted by its splitting squared. Rashba's pattern makes up 38% of the spins' squared length, with the same weights.", "The remaining notes are on the crystal's structure and ground state.", "The crystal's relaxation began in space group Cm with 46 atoms in the primitive cell, and ended within 0.03 Å of the higher symmetry of space group Amm2.", "Without spin–orbit coupling, a wide gap in r²SCAN of an oxide of Bi is typically within about 10% of the measured edge of absorption."]}, "run_times": {"this_property": ["r²SCAN+SOC single point with band energies (23 atoms, 24 k-points, with a search for the band edges over many further k-points): 93 s on 16 vCPUs (AMD EPYC)."]}}